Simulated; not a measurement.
{"property": "charge levels of a point defect", "host": "zinc-blende CdTe", "formula": "CdTe", "space_group": "F-43m", "defect": "I on a site of Te", "symbol": "I_Te", "method": "The defects' values and the gaps are calculated by DFT, and not measured. The main ones are the hybrid HSE06's, with r²SCAN's beside them where those were obtained. The program is the DFT code, a plane-wave PAW code, at 420 eV, with one mean-value k-point in each supercell. In every functional the cell is held at r²SCAN's lattice, and the host's sites and the distances between them are r²SCAN's. At each charge r²SCAN relaxed many starts in the small cell (sites, bonds made or broken, spins and random moves), and the best of those in the main cell. HSE06 then relaxed the best few at the charges that might be stable, with further starts where a carrier might settle on one atom. Charged cells have Kumagai and Oba's correction (Phys. Rev. B 89, 195205), by our own code, with the static permittivity. Band edges are the perfect crystal's in the same functional, a hybrid's from a coarse mesh plus r²SCAN's change to a fine one, and they aren't shifted to the measured gap. As a check of the size, r²SCAN's lowest structures were relaxed again in the large cell. There is no spin–orbit coupling, dispersion term or vibrational energy. Each run's spin is collinear and fixed. Open shells with no net spin were tried only on dangling bonds in a covalent crystal, or where some moments had turned over by themselves. Holes on separate anions were mostly tried only with parallel spins, so their net spin is undecided.", "known_error": "Against 60 measured levels of pairs, most of them in Si and none a deep one in an oxide, this method's HSE06 missed by 0.09 eV on average and by at most 0.42, so close levels or spins may be in the wrong order, and 14 of the 60 came out metastable or at or beyond a band's edge. Against 18 measured binding energies HSE06 missed by 0.21 eV on average and by at most 0.74, nearly always binding too strongly. Other functionals' values weren't checked against measurements. Levels in wide-gap oxides and nitrides are probably less sure, since they move with the share of exact exchange. The large cell moved about 95% of r²SCAN's levels and bindings by 0.09 eV or less, though it tends to move a layered host's further. Searching 61 defects again, with three times the random moves, found a lower state in HSE06 for 5 of them, by 0.2 to 0.5 eV, and at 7 of 183 stable charges.", "definitions": "Each charge has the lowest sites, shape and spin that were found for it, so a level may join states on unlike sites. Levels are thermodynamic. Stable charges, structures and unlabelled values are HSE06's. A level at or just beyond an edge is of a localised state, and may lie inside the real gap, above all where HSE06's is too narrow. Another functional's values are for the same charges, from its own valence band, and may lie outside its own gap. They're left out where no such state was obtained in it, or its lowest isn't counted. A state isn't counted if a carrier has over 30% of its weight spread on the far half of the atoms, so shallow, hydrogen-like levels are missing, and such a donor or acceptor shows as charged across the gap. Nor is one in which the host breaks down at an extreme charge, by joining its anions with more holes than the parts bring or by further atoms leaving their sites, though most that have a milder charge's shape do count, as do most pairs with v_O at +2. Such states weren't searched in full. A state's energy is its cell's less the perfect cell's, with its electrons exchanged at the valence band's top and no reservoir for its atoms. Its nearest atoms are in Å from its middle. An atom's moment is the spin in its share of the cell, which can be a neighbour's dangling bond's. A small v is a vacancy.", "notes_with_values_in_HSE06_unless_they_name_another_method": [], "band_gap_eV": {"HSE06": 1.51, "r2SCAN": 1.17}, "stable_charges_in_HSE06": [1], "charge_transition_levels": [], "states": [{"method": "HSE06", "charge": 1, "stable_for_fermi_levels_eV": [0.0, 1.51], "net_spin_μB": 0, "structure": "One I lies on a 4-fold site of Te, with 4 Cd at 3.08 to 3.11 Å.", "energy_eV": {"HSE06": -534.02}, "of_which_Kumagai_Oba_correction_eV": 0.096, "nearest_atoms": ["I 0.00 0.00 0.00", "Cd 1.78 -1.78 1.78", "Cd -1.79 1.79 1.78", "Cd -1.79 -1.79 -1.80", "Cd 1.80 1.80 -1.80"]}], "search": {"charges_tried": [-1, 0, 1, 2, 3], "r2SCAN_relaxations_in_the_small_cell": 277, "r2SCAN_relaxations_in_the_main_cell": 17, "HSE06_relaxations": 1}, "host_crystal": {"lattice": "relaxed in r²SCAN", "primitive_cell_Å": ["3.2787 -3.2787 0.0000", "-3.2787 0.0000 -3.2787", "3.2787 3.2787 0.0000"], "atoms_Å": ["Cd 0.0000 0.0000 0.0000", "Te 1.6394 -1.6394 -1.6393"], "static_permittivity_in_r2SCAN_xx_yy_zz": [10.7, 10.7, 10.7], "supercells": {"small": {"atoms": 64, "nearest_image_Å": 13.1}, "main": {"atoms": 216, "nearest_image_Å": 19.7, "matrix": [[-3, -6, -3], [-3, 0, 3], [-3, 0, -3]], "k_point": [0.23, -0.23, -0.25]}, "large": {"atoms": 304, "nearest_image_Å": 24.1}}}, "run_times": ["search of many r²SCAN relaxations, four at a time, in the small cell, 5 runs (64 atoms): 2,740 to 4,567 s each on 16 vCPUs (AMD EPYC).", "r²SCAN relaxation, in the main cell, 18 runs: 7 to 50 s each on one H100.", "HSE06 band edges, in the primitive cell (2 atoms): 16 s on 32 vCPUs (AMD EPYC).", "r²SCAN band edges, in the primitive cell, 2 runs (2 atoms): 8 to 29 s each on 32 vCPUs (AMD EPYC).", "HSE06 relaxation, in the main cell, 2 runs: 29 s each on one H100.", "r²SCAN relaxation, in the large cell, 2 runs: 12 to 17 s each on one H100."]}